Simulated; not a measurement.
{"formula": "Ca2ZrTiSi2O10", "space_group": "P-1", "property": "point defect", "of": {"defect": "F on O's site", "site": ["O", "2i", 0.3894, 0.2396, 0.5691]}, "method": {"name": "DD-RSH-CAM supercell at one k-point, with the atoms held where r²SCAN left them after a search in PBEsol, and corrected for its size", "program": "Our DFT code for the hybrid's energies, with VASP 6.6.1 for the search and the defect's orbitals, our DFT code for the band gap and the permittivities, and pydefect 0.10.1 for the correction", "known_error": "Seventeen donors' levels were 0.19 eV from measured ones on average, but the six deeper than 0.1 eV were 0.4 off and the worst 1.7. Those checks against measurement, and any on this hybrid's levels in the notes, took its energies from VASP, and weren't repeated with our DFT code's, which are used here."}, "notes": ["Only the nearest neighbours are listed, so longer bonds may be left out.", "The remaining notes are on the crystal's structure and ground state.", "In a wide-gap oxide of Ti, V, Nb, Ta, Mo or W, the gap in r²SCAN is typically 0 to 15% below the measured edge of absorption, by our tests."], "caution": "Some of these results are doubtful; see the notes after them.", "structure": {"cell": {"a": 5.415, "b": 5.583, "c": 7.252, "alpha": 104.26, "beta": 102.65, "gamma": 106.41}, "sites": [["Ca", "2i", 0.3373, 0.6684, 0.7041], ["Zr", "1a", 0, 0, 0], ["Ti", "1b", 0, 0, 0.5], ["Si", "2i", 0.323, 0.6858, 0.2556], ["O", "2i", 0.0876, 0.9294, 0.7379], ["O", "2i", 0.0943, 0.6815, 0.3733], ["O", "2i", 0.2724, 0.3915, 0.1113], ["O", "2i", 0.323, 0.8888, 0.1289], ["O", "2i", 0.3894, 0.2396, 0.5691]], "relaxed_in": "r²SCAN", "starting_structure": "a calculated one from the Materials Project"}, "values": {"host_band_gap_eV": 6.94, "stable_charges": [1, 0], "further_charges_may_be_stable": true, "transition_levels": [{"charges": "+1/0", "above_valence_band_eV": 4.71, "below_conduction_band_eV": 2.22}]}, "ground_state": {"method": "r²SCAN", "program": "our DFT code", "energy_above_hull_meV_per_atom": 10, "magnetic_order": "none"}, "notes_on_the_results": {"notes": ["Charges from +1 to −1 were calculated, in a supercell of 80 atoms whose images lie 10.2 Å apart. There, at one mean-value k-point, away from Γ, VASP relaxed twelve defect structures with PBEsol, and then, with r²SCAN, the best at each charge that the defect held. A relaxation stops, often at its first step in the second functional, once it is predicted to gain under 4 meV more in the first or 8 meV in the second, and that gain is counted. One that runs out of steps may have up to 50 meV left. The size correction (after Kumagai and Oba) uses a static permittivity of 12 to 28 by axis. Of three sites it is on the one that is lowest at a charge of +1, by 0.06 and 0.22 eV in PBEsol. Its other charges were started only there, and on another site its levels may differ. Of the five sites that O has, only three were calculated.", "VASP then ran DD-RSH-CAM on two of the defect's structures and on the perfect cell, with the atoms held. Those are the states that were stable in r²SCAN or might become so, and the hybrid hasn't tested any other charge. The valence-band top is the perfect cell's highest level, moved by r²SCAN's step from its k-point to the true top, and the gap of 6.9 eV is DD-RSH-CAM's by our DFT code. DD-RSH-CAM's share of exact exchange falls from 100% at short range to 27% at long range, which is the inverse of the crystal's electronic permittivity, and is half way between at 0.3 Å. Where a band edge is made of d levels whose shell isn't full, DD-RSH-CAM's gap can be far too wide: by 1 to 3 eV in the monoxides from MnO to NiO (Liu et al., 2020, J. Phys.: Condens. Matter 32, 015502). In our tests it is 0.7 eV too wide in TiO₂, whose shell is empty, and in LiCoO₂, whose cobalt has no moment, it is 6.5 eV where HSE06 gives 4.2. Our DFT code then ran each of VASP's DD-RSH-CAM supercells again, with its own PAW files, starting from VASP's spins, and sought no other spin. The hybrid's energies and forces, the potentials for its size corrections and the perfect cell's levels are all our DFT code's. VASP's runs give only the shapes and heights of the defect's orbitals, which decide whether a state counts, and the atoms' shares of the spin.", "As the Fermi level rises through the gap, the defect's charge goes from +1 to 0. (+1/0) lies 4.71 eV above the valence-band top and 2.22 eV below the conduction-band bottom. No negative state was found to be stable in the gap (but no starting structure put a second electron into the first one's distortion).", "Counting from the valence-band top, the study from r²SCAN's energies, in HSE06's gap of 5.0 eV, has (+1/0) at 3.80 eV. That puts (+1/0) 1.22 eV below HSE06's conduction-band bottom. That study's energy at a charge of 0 isn't plain r²SCAN's, whose self-interaction tends to spread a carrier. The trapped electron's energy is taken from its orbital, as calculated in the same structure without that carrier.", "At a charge of +1, it has 1 Si at 1.70 Å, 1 Ti at 2.34 Å and 1 Ca at 2.57 Å, where O had 1 Si at 1.65 Å, 1 Ti at 2.02 Å and 1 Ca at 2.47 Å. At a charge of 0, with one unpaired electron and 94% of the atoms' spin on one Ti, it has 1 Si at 1.70 Å, 1 Ti at 2.30 Å and 1 Ca at 2.58 Å, where O had 1 Si at 1.65 Å, 1 Ti at 2.02 Å and 1 Ca at 2.47 Å.", "At a charge of 0, DD-RSH-CAM leaves a force of 0.9 eV/Å, net of any in the perfect cell, on an atom, so that state might gain up to some tenths of an eV by relaxing. With self-interaction taken out, the study in r²SCAN traps an electron 1.22 eV from the conduction-band bottom, at a charge of 0. Methods can differ by half an eV or more on such a carrier, even on one structure.", "At a charge of −1 the extra electrons spread widely from each of the search's usual starting structures that settled in PBEsol, whose conduction band lies too low. A DX centre isn't ruled out."]}, "run_times": {"this_property": ["Our DFT code, r²SCAN DFPT permittivity and Born charges with their ground state (16 atoms, 60 k-points, further k-points of its own for the field's response): 15 s on 16 vCPUs (AMD EPYC).", "Our DFT code, RPA@r²SCAN dielectric matrix at one q-point with its ground state (16 atoms, 4 k-points, 808 empty bands, 150 eV screening cutoff): 24 s on 16 vCPUs (Intel Xeon).", "Our DFT code, DD-RSH-CAM single point (16 atoms, 36 k-points): 77 s on 16 vCPUs (Intel Xeon).", "Our DFT code, DD-RSH-CAM's screened stand-in single point with band energies (16 atoms, 36 k-points, bands at 2 k-points): 1.8 min on 16 vCPUs (Intel Xeon).", "Our DFT code, r²SCAN single point (16 atoms, 60 k-points): 15 s on 4 vCPUs (Intel Xeon).", "Our DFT code, HSE06 single point with band energies (16 atoms, 36 k-points, bands at 2 k-points): 55 s on 16 vCPUs (AMD EPYC).", "Our DFT code, r²SCAN single point with band energies (16 atoms, 120 k-points, bands at 4 k-points): 9 s on 16 vCPUs (AMD EPYC).", "Our DFT code, r²SCAN DFPT Γ-point phonons, permittivity and Born charges with their ground state (16 atoms, 60 k-points, further k-points of its own for the field's response): 39 s on 16 vCPUs (AMD EPYC).", "pydefect, finite-size charge corrections, 16 runs: 2 to 4 s each on 4 vCPUs, summing to 36 s.", "Our DFT code, DD-RSH-CAM single point of a supercell, 3 runs (80 atoms, 1 k-point): from 7.5 min to 21 min (spin-polarised) on 4 vCPUs (Intel Xeon), summing to 39 min.", "Its runs, timed or not, include those on the perfect crystal, and the semilocal search for the defect's structures."]}}